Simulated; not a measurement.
{"formula": "Rb2NaAlH6", "space_group": "Fm-3m", "property": "relaxed structure and formation energy", "method": {"name": "r²SCAN", "program": "dft", "known_error": "On compounds other than oxides and halides in our tests, it missed measured formation enthalpies by 0.06 eV per atom and volumes by 1.6% on average. Its competing phases and elements may have used any of our builds. Put on one zero, their energies agreed within 0.13 meV per atom in nine of ten, but about one magnetic run in fifty ended in another state."}, "notes": ["A learned potential took the relaxation's first steps, and DFT finished it. No distortion of lower symmetry was looked for, except any that an order of spins or orbitals brings, so the crystal may be unstable against one.", "The hull is built from a list of measured and predicted phases of these elements, in the same method. Most of those were relaxed by a learned potential and then loosely by DFT, which in a few left the potential's cell as it was.", "The formation energy leaves out zero-point energy, which matters with so much hydrogen.", "The formation energy is relative to bcc Rb, bcc Na, fcc Al and H₂ molecules.", "Our list of phases has no other structure of this formula, so none was compared.", "The gap in r²SCAN is typically 20 to 30% too narrow, by our tests."], "values": {"formation_energy_eV_per_atom": -0.334, "energy_above_hull_meV_per_atom": 0, "cohesive_energy_eV_per_atom": 2.35, "band_gap_eV": 2.87, "gap_is_direct": false, "least_direct_gap_eV": 3.28, "density_g_per_cm3": 2.66, "volume_Å3_per_atom": 14.16, "magnetic_order": "none", "dimensions_of_bonding": 3, "is_polar": false, "nearest_neighbours_Å": {"Al–H": 1.78, "Na–H": 2.36, "Rb–H": 2.94}, "neighbours": {"Rb": "12 H at 2.94 Å [RbH₁₂ cuboctahedron]", "Na": "6 H at 2.36 Å [NaH₆ octahedron]", "Al": "6 H at 1.78 Å [AlH₆ octahedron]", "H": "1 Al at 1.78 Å, 1 Na at 2.36 Å and 4 Rb at 2.94 Å"}, "shortest_distances_of_other_pairs_Å": {"Rb–Na": 3.58, "Rb–Al": 3.58}, "lowest_mixture_of_other_formulas": [{"formula": "Rb2AlH5", "space_group": "P4/mmm", "share_of_atoms": 0.8, "formation_energy_eV_per_atom": -0.31, "structure_is_by_analogy": true}, {"formula": "NaH", "space_group": "Fm-3m", "share_of_atoms": 0.2, "formation_energy_eV_per_atom": -0.288, "structure_is_from": "the Materials Project"}], "energy_above_that_mixture_meV_per_atom": -28}, "structure": {"cell": {"a": 8.274}, "sites": [["Rb", "8c", 0.25, 0.25, 0.25], ["Na", "4a", 0, 0, 0], ["Al", "4b", 0.5, 0.5, 0.5], ["H", "24e", 0.2851, 0, 0]], "relaxed_in": "r²SCAN", "before_relaxation": {"source": "a calculated one from the Alexandria database", "space_group": "Fm-3m", "cell": {"a": 8.263}, "sites": [["Rb", "8c", 0.25, 0.25, 0.25], ["Na", "4a", 0, 0, 0], ["Al", "4b", 0.5, 0.5, 0.5], ["H", "24e", 0.2838, 0, 0]]}}, "notes_on_the_results": {"notes": ["Through its 6 H, Na shares corners with 6 Al. Through its 6 H, Al shares corners with 6 Na. That count leaves out Rb.", "The relaxed crystal is itself among the listed phases, one from Alexandria.", "No moments survive from a start with parallel spins.", "The band gap is indirect, from X to Γ. The least direct gap lies at Γ."]}, "run_times": {"relaxation_and_ground_state": ["The learned potential PET-MAD, first guess at the structure, which DFT may not use (10 atoms): 10 s on 4 vCPUs (Intel Xeon).", "r²SCAN single point, 2 runs (10 atoms): 3 s (4×4×4 k-mesh, spin-polarised) and 6 s (7×7×7 k-mesh) on 4 vCPUs.", "r²SCAN relaxation (10 atoms, 4×4×4 k-mesh, 4 steps): 4 s on 4 vCPUs (AMD EPYC).", "r²SCAN single point with band energies, 3 runs (10 atoms, 4×4×4 k-mesh): from 3 s (bands at 11 k-points) to 8 s (bands at 33 k-points) on 4 vCPUs, summing to 16 s.", "Together these used 2.6 vCPU-minutes."]}}